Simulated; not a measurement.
{"formula": "RbAgZrCl6", "space_group": "P-31c", "property": "spin–orbit splittings at the band edges", "method": {"name": "r²SCAN with spin–orbit coupling", "program": "dft", "known_error": "In our tests on 11 semiconductors with no atom heavier than tellurium, r²SCAN's split-off energies were typically 5% under the measured ones (in Carrier and Wei, arXiv:cond-mat/0403409), while its gaps are usually too narrow, and its spin splittings have had only one test against measurement (Sakano et al., arXiv:1205.3005)."}, "notes": ["The bands, and so the gap, were made self-consistent with spin–orbit coupling, with no atom moved.", "The crystal has an inversion, which with time reversal keeps every level twofold, so no band's spins are split.", "The remaining notes are on the crystal's structure and ground state.", "r²SCAN+rVV10 puts Cu's and Ag's filled d levels too high, so such a compound's gap is typically 1 to 2 eV too narrow, and can close."], "structure": {"cell": {"a": 6.884, "c": 13.499}, "sites": [["Rb", "2b", 0, 0, 0], ["Ag", "2c", "1/3", "2/3", 0.25], ["Zr", "2d", "2/3", "1/3", 0.25], ["Cl", "12i", 0.0286, 0.3892, 0.6424]], "relaxed_in": "r²SCAN+rVV10", "starting_structure": "a calculated one from the Alexandria database"}, "values": {"r²SCAN_gap_without_the_coupling_eV": 2.73, "r²SCAN_gap_with_the_coupling_eV": 2.68, "valence_top_at": "Γ", "conduction_bottom_at": "Γ", "valence_spin_splitting_meV": 0, "valence_spin_splitting_coefficient_α_eV_Å": 0, "conduction_spin_splitting_meV": 0, "conduction_spin_splitting_coefficient_α_eV_Å": 0}, "ground_state": {"method": "r²SCAN+rVV10", "program": "dft", "energy_above_hull_meV_per_atom": 46, "magnetic_order": "none"}, "notes_on_the_results": {"notes": ["Without the coupling, neither edge is a threefold level that lies clear of the other bands, so no split-off energy is given."]}, "run_times": {"this_property": ["r²SCAN single point, 2 runs (18 atoms): 13 s (32 k-points) and 26 s (75 k-points) on 4 vCPUs (Intel Xeon).", "r²SCAN single point with band energies (18 atoms, 32 k-points, bands at 28 k-points): 10 s on 16 vCPUs (Intel Xeon).", "r²SCAN single point with band energies (18 atoms, 32 k-points, bands at 3 k-points): 17 s on 4 vCPUs (Intel Xeon).", "r²SCAN+SOC single point with band energies (18 atoms, 32 k-points, with a search for the band edges over many further k-points): 11 s on 16 vCPUs (AMD EPYC).", "Together these used 9.3 vCPU-minutes."]}}